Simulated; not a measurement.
{"formula": "TiNbI6", "space_group": "C2/m", "property": "electric field gradients and quadrupole couplings", "method": {"name": "r²SCAN+U+rVV10 (U = 1.4 eV on Ti)", "program": "dft", "known_error": "In our tests on 74 crystals, none a known magnet or with a U, 83 quadrupole couplings lay typically 10% from the measured ones, but small ones can be far off, and in four salts with nearly degenerate d orbitals Fe's Mössbauer splittings were mostly 1.6 to 3 times too large."}, "notes": ["The gradients are for atoms at rest. Vzz is the tensor's principal value of largest size. A coupling is the size of eQVzz/h, for the isotope's tabulated quadrupole moment Q (Stone, IAEA, INDC(NDS)-0833, 2021). A site's number counts its element's sites in the structure's order.", "Spin–orbit coupling is left out, which can move the gradients at and beside I. In our tests it moved some heavy elements' by next to nothing, and Bi's in Bi₂Se₃ by over half.", "The gradients are those of the magnetic state, whose order, uneven filling of the orbitals or slight distortion can give a site a gradient or an asymmetry that the structure's symmetry forbids. Where it makes a site's atoms differ, the largest is given. An NQR line leaves out the hyperfine field of that order, which would split it.", "The remaining notes are on the crystal's structure and ground state.", "r²SCAN+U+rVV10 can choose the wrong magnetic order, or give one to a crystal that really has none.", "With a U, an order of the d orbitals can distort a crystal far more than it really does."], "caution": "Some of these results are doubtful; see the notes after them.", "values": {"sites": {"Ti1": {"Vzz_1e21_V_per_m2": -7.95, "asymmetry": 0.15, "isotope": "49Ti", "quadrupole_coupling_size_MHz": 47.5, "highest_NQR_line_MHz": 10.2}, "Ti2": {"Vzz_1e21_V_per_m2": -6.09, "asymmetry": 0.62, "isotope": "49Ti", "quadrupole_coupling_size_MHz": 36.4, "highest_NQR_line_MHz": 7.48}, "Nb": {"Vzz_1e21_V_per_m2": 9.56, "asymmetry": 0.81, "isotope": "93Nb", "quadrupole_coupling_size_MHz": 73.9, "highest_NQR_line_MHz": 11.6}, "I1": {"Vzz_1e21_V_per_m2": -29.6, "asymmetry": 0.59, "Vzz_axis": "along b", "isotope": "127I", "quadrupole_coupling_size_MHz": 492, "highest_NQR_line_MHz": 139}, "I2": {"Vzz_1e21_V_per_m2": -30.3, "asymmetry": 0.45, "Vzz_axis": "along b", "isotope": "127I", "quadrupole_coupling_size_MHz": 505, "highest_NQR_line_MHz": 146}, "I3": {"Vzz_1e21_V_per_m2": -24.1, "asymmetry": 0.58, "Vzz_axis": "at 88° to its shortest bond (to Ti)", "isotope": "127I", "quadrupole_coupling_size_MHz": 401, "highest_NQR_line_MHz": 114}, "I4": {"Vzz_1e21_V_per_m2": -24.8, "asymmetry": 0.65, "Vzz_axis": "at 90° to its shortest bond (to Nb)", "isotope": "127I", "quadrupole_coupling_size_MHz": 413, "highest_NQR_line_MHz": 116}}}, "structure": {"cell": {"a": 7.172, "b": 12.38, "c": 13.313, "beta": 90.5}, "sites": [["Ti", "2a", 0, 0, 0], ["Ti", "2c", 0, 0, 0.5], ["Nb", "4i", 0.0038, 0, 0.2473], ["I", "4i", 0.3173, 0, 0.6247], ["I", "4i", 0.323, 0, 0.1204], ["I", "8j", 0.1597, 0.1603, 0.8771], ["I", "8j", 0.1608, 0.1599, 0.3723]], "relaxed_in": "r²SCAN+U+rVV10 (U = 1.4 eV on Ti)", "starting_structure": "a calculated one from the Open Quantum Materials Database"}, "ground_state": {"method": "r²SCAN+U+rVV10", "program": "dft", "energy_above_hull_meV_per_atom": 38, "magnetic_order": "ferrimagnetic"}, "notes_on_the_results": {"notes": ["By Löwdin's projections, I1's p orbital along the axis of Vzz holds 1.89 electrons, and the two across it 1.70 each on average; I2's p orbital along the axis of Vzz holds 1.89 electrons, and the two across it 1.69 each on average; I4's p orbital along the axis of Vzz holds 1.86 electrons, and the two across it 1.70 each on average. These counts move charge from anions to cations, so they compare only between sites with like neighbours, and to about 0.03 electron. In our tests such counts followed large changes of a gradient, but not always those of about 10%.", "Where the asymmetry is near 1, Vzz's sign and axis say little.", "The remaining notes are on the crystal's structure and ground state.", "The crystal's structure is within 0.1 Å of space group P-31m.", "The crystal's relaxation began in space group P-31m with 8 atoms in the primitive cell, and didn't keep that symmetry.", "The electrons with a U may settle in several states, and this is the lowest that a search found in this cell.", "The crystal has moments on Nb, which has no U, and in our tests on such compounds so narrow a gap in r²SCAN+U+rVV10 was typically a seventh of HSE06's."]}, "run_times": {"this_property": ["r²SCAN+U+rVV10 single point with electric field gradients (32 atoms, 48 k-points, spin-polarised): 9.6 min on 16 vCPUs (Intel Xeon).", "r²SCAN+U+rVV10 single point (32 atoms, 48 k-points, spin-polarised): 12 min on 16 vCPUs (Intel Xeon).", "Together these used 5.7 vCPU-hours."]}}